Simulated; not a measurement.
{"material": "amorphous Ta₀.₆Hf₀.₄O₂.₃ on Ge₇Sn", "family": "amorphous insulators on silicon, germanium and other cubic channels", "design": {"channel": "Ge7Sn", "host": "Ta", "guest": "Hf", "share": 0.4, "nitrogen": 0}, "what": "one cell of amorphous Ta₀.₆Hf₀.₄O₂.₃", "formula": "Hf12Ta18O69", "method": "Quenched from the melt with the learned potential PET-MAD, which also gave the vibrations, and relaxed with its cell in r²SCAN (our DFT code). The gap with vibrations is from one snapshot, so its difference from the gap at rest is noisy. A gap is at Γ. It passes over one filled level for every 20 anions, and up to as many empty ones that are spread over fewer than ten atoms. The optical permittivity is from r²SCAN in VASP.", "check_against_measurements": {"summary": "This method failed its check, against internal photoemission from one group on 12 channels and photoemission from seven groups on silicon. Between channels, a change in the insulator's conduction edge over the channel's valence edge was 0.68 eV off (root mean square), where 0.5 was allowed and predicting no change gives 0.70. A change of insulator was 0.69 eV off for electrons, against 0.64, and 0.87 for holes, against 0.92. Without silica, both were about twice as far off as predicting no change. Against internal photoemission, the conduction edges of insulators other than silica lay 0.5 eV too low on silicon, on average, and 0.5 eV too high on germanium. Barriers for holes were 0.7 eV too high on average, and Al₂O₃'s and HfO₂'s on silicon 0.9 to 2.3 eV too high. Nine of the alloy channels weren't compared, SiGe among them. The channel's gap, which the barrier for electrons subtracts, is unchecked, as are the density, the permittivity and the bonds.", "properties": {}}, "caveats": ["By our own rule, a cell is partly crystallised if its cations' strongest Bragg peak is over half a perfect crystal's. Glassy ones have 0.15 to 0.4 of it, and some lie between.", "The hybrid's gaps of these glasses can miss those of real films by about 2 eV either way. Silica's is 9.9 eV against a measured 8.9 (Afanas'ev and Stesmans, 2000)."], "quench_ps": 13.8, "partly_crystallised": false, "density_g_cm3": 7.697, "optical_permittivity_zz": 4.103, "gap_ev": {"r2scan": 4.119, "hse06": 5.195, "dielectric_dependent_pbe0": 5.906, "dielectric_dependent_pbe0_with_vibrations": 5.426}, "cations": {"Hf": {"anions_around": 5.917, "median_bond_angstrom": 2.072}, "Ta": {"anions_around": 5.833, "median_bond_angstrom": 1.986}}, "largest_force_left_ev_angstrom": 0.058, "structure_from_learned_potential": {"lattice_angstrom": [[11.186, 0.0, 0.0], [0.0, 11.186, 0.0], [0.0, 0.0, 11.186]], "sites_fractional": [["O", 0.295, 0.2861, 0.8573], ["Hf", 0.9422, 0.8332, 0.4873], ["Ta", 0.4016, 0.2602, 0.236], ["Hf", 0.9475, 0.2071, 0.9935], ["O", 0.3225, 0.0757, 0.5971], ["O", 0.577, 0.0483, 0.4419], ["O", 0.8873, 0.1766, 0.5509], ["Hf", 0.05, 0.1204, 0.5179], ["Hf", 0.0057, 0.5146, 0.523], ["O", 0.1827, 0.4632, 0.4871], ["O", 0.6476, 0.9315, 0.2446], ["O", 0.3722, 0.4439, 0.2386], ["Ta", 0.2116, 0.3768, 0.9881], ["Ta", 0.1255, 0.9723, 0.9583], ["O", 0.8745, 0.6348, 0.2371], ["O", 0.5637, 0.2064, 0.8627], ["O", 0.9795, 0.3236, 0.1422], ["O", 0.5238, 0.8564, 0.0438], ["Ta", 0.9659, 0.4985, 0.1603], ["O", 0.2185, 0.2945, 0.3214], ["Ta", 0.6795, 0.908, 0.0876], ["Hf", 0.1739, 0.7108, 0.9965], ["O", 0.4481, 0.2678, 0.3951], ["O", 0.9257, 0.6596, 0.4789], ["O", 0.7408, 0.6368, 0.8432], ["O", 0.7458, 0.7387, 0.0754], ["O", 0.3502, 0.4791, 0.7309], ["O", 0.6134, 0.4236, 0.9592], ["O", 0.5954, 0.4336, 0.7155], ["Ta", 0.6938, 0.5812, 0.9896], ["O", 0.9764, 0.0595, 0.8887], ["O", 0.1438, 0.0391, 0.3912], ["Ta", 0.6894, 0.7381, 0.7021], ["O", 0.0125, 0.6451, 0.0692], ["O", 0.0721, 0.3131, 0.9241], ["O", 0.6611, 0.0563, 0.9946], ["O", 0.6146, 0.835, 0.5779], ["Ta", 0.4414, 0.8016, 0.9037], ["O", 0.2722, 0.8832, 0.976], ["O", 0.0482, 0.8456, 0.8686], ["O", 0.6453, 0.2599, 0.5599], ["O", 0.6075, 0.5574, 0.1682], ["Ta", 0.6261, 0.0407, 0.8136], ["O", 0.2728, 0.6332, 0.3448], ["O", 0.4267, 0.8422, 0.4099], ["O", 0.1748, 0.5445, 0.9018], ["Hf", 0.9053, 0.9371, 0.7694], ["O", 0.2644, 0.2677, 0.1028], ["O", 0.7501, 0.179, 0.3725], ["Hf", 0.4696, 0.1645, 0.5362], ["O", 0.5245, 0.6475, 0.9709], ["O", 0.8026, 0.1872, 0.1279], ["Ta", 0.7381, 0.1039, 0.5403], ["O", 0.0846, 0.8469, 0.0979], ["O", 0.8296, 0.4968, 0.0486], ["O", 0.0841, 0.5736, 0.672], ["O", 0.1502, 0.4762, 0.1366], ["O", 0.7012, 0.6066, 0.6074], ["O", 0.338, 0.1044, 0.2418], ["Ta", 0.2092, 0.4645, 0.3235], ["O", 0.1293, 0.8091, 0.4701], ["O", 0.2923, 0.7217, 0.8403], ["O", 0.7249, 0.8897, 0.8363], ["O", 0.5291, 0.7444, 0.7725], ["O", 0.6701, 0.7337, 0.3653], ["Ta", 0.2377, 0.5922, 0.7379], ["Ta", 0.6911, 0.4286, 0.5782], ["Ta", 0.9276, 0.7901, 0.1529], ["O", 0.541, 0.2596, 0.1467], ["O", 0.481, 0.9568, 0.8382], ["Hf", 0.4357, 0.5543, 0.1047], ["O", 0.9989, 0.1989, 0.3438], ["O", 0.0018, 0.971, 0.6116], ["Hf", 0.7128, 0.5758, 0.3068], ["O", 0.5808, 0.0712, 0.6542], ["Hf", 0.6644, 0.2497, 0.0095], ["O", 0.7839, 0.0667, 0.7183], ["Hf", 0.4712, 0.3704, 0.8227], ["O", 0.0362, 0.4944, 0.3272], ["O", 0.3814, 0.4444, 0.9789], ["Ta", 0.2644, 0.1734, 0.7236], ["O", 0.4154, 0.2605, 0.6795], ["O", 0.133, 0.2257, 0.6373], ["O", 0.6332, 0.4727, 0.4284], ["O", 0.2099, 0.0599, 0.8356], ["O", 0.9412, 0.8488, 0.3057], ["O", 0.8097, 0.2627, 0.9088], ["Ta", 0.283, 0.756, 0.4543], ["O", 0.8515, 0.7995, 0.6603], ["O", 0.3137, 0.6778, 0.0944], ["O", 0.8606, 0.4214, 0.5691], ["Ta", 0.5968, 0.8782, 0.4162], ["Ta", 0.8542, 0.2538, 0.2744], ["Hf", 0.1612, 0.137, 0.2483], ["O", 0.8231, 0.42, 0.2792], ["O", 0.3053, 0.6867, 0.6008], ["O", 0.8556, 0.9281, 0.0859], ["O", 0.0872, 0.0877, 0.087], ["O", 0.787, 0.9507, 0.4738]]}, "structure_after_r2scan": {"lattice_angstrom": [[11.027, 0.085, 0.102], [0.085, 11.353, 0.01], [0.102, 0.01, 11.207]], "sites_fractional": [["O", 0.2947, 0.2888, 0.8586], ["Hf", 0.9461, 0.8338, 0.4867], ["Ta", 0.4013, 0.2614, 0.2368], ["Hf", 0.9504, 0.2085, 0.9927], ["O", 0.3153, 0.0827, 0.5958], ["O", 0.5744, 0.0468, 0.4442], ["O", 0.8868, 0.1732, 0.5528], ["Hf", 0.0532, 0.1208, 0.5206], ["Hf", 0.0068, 0.5147, 0.5267], ["O", 0.1872, 0.4634, 0.4888], ["O", 0.6459, 0.9291, 0.244], ["O", 0.3728, 0.4428, 0.2363], ["Ta", 0.2103, 0.3806, 0.9885], ["Ta", 0.1229, 0.972, 0.9586], ["O", 0.8723, 0.6316, 0.2406], ["O", 0.5629, 0.2054, 0.8633], ["O", 0.9819, 0.3231, 0.1445], ["O", 0.5233, 0.8542, 0.0412], ["Ta", 0.9656, 0.4977, 0.1633], ["O", 0.2179, 0.2966, 0.3205], ["Ta", 0.6788, 0.9067, 0.0866], ["Hf", 0.1697, 0.7121, 0.9899], ["O", 0.448, 0.2684, 0.3951], ["O", 0.9354, 0.6622, 0.4831], ["O", 0.745, 0.6378, 0.8454], ["O", 0.747, 0.7381, 0.0767], ["O", 0.3535, 0.4784, 0.7301], ["O", 0.6173, 0.4228, 0.9597], ["O", 0.5993, 0.4309, 0.718], ["Ta", 0.694, 0.5782, 0.9891], ["O", 0.9749, 0.0588, 0.8895], ["O", 0.1437, 0.0425, 0.3871], ["Ta", 0.6931, 0.7353, 0.7022], ["O", 0.0127, 0.6449, 0.0727], ["O", 0.0714, 0.317, 0.9238], ["O", 0.6591, 0.055, 0.9939], ["O", 0.6176, 0.8336, 0.5799], ["Ta", 0.4391, 0.802, 0.9045], ["O", 0.2729, 0.8821, 0.9701], ["O", 0.0493, 0.8468, 0.8657], ["O", 0.6453, 0.2609, 0.5566], ["O", 0.6044, 0.5602, 0.1685], ["Ta", 0.6251, 0.039, 0.8144], ["O", 0.2745, 0.6314, 0.3411], ["O", 0.4304, 0.84, 0.4108], ["O", 0.1745, 0.5449, 0.9016], ["Hf", 0.9066, 0.9358, 0.7693], ["O", 0.2639, 0.2712, 0.1016], ["O", 0.7515, 0.1765, 0.3728], ["Hf", 0.4665, 0.1655, 0.5359], ["O", 0.5247, 0.6459, 0.9708], ["O", 0.8045, 0.1881, 0.1259], ["Ta", 0.7365, 0.1032, 0.541], ["O", 0.0813, 0.8464, 0.0932], ["O", 0.8335, 0.497, 0.0498], ["O", 0.0828, 0.5706, 0.6759], ["O", 0.1499, 0.4768, 0.1374], ["O", 0.7039, 0.6041, 0.6106], ["O", 0.3389, 0.1084, 0.2387], ["Ta", 0.21, 0.4651, 0.325], ["O", 0.1341, 0.8145, 0.4657], ["O", 0.2917, 0.7201, 0.8355], ["O", 0.7264, 0.8902, 0.8385], ["O", 0.5316, 0.7434, 0.7742], ["O", 0.672, 0.7332, 0.3666], ["Ta", 0.2392, 0.5915, 0.7358], ["Ta", 0.6897, 0.4268, 0.5763], ["Ta", 0.9236, 0.7858, 0.1536], ["O", 0.5441, 0.263, 0.1472], ["O", 0.4797, 0.9545, 0.8377], ["Hf", 0.4316, 0.5555, 0.1036], ["O", 0.9978, 0.2042, 0.3467], ["O", 0.0047, 0.9711, 0.6102], ["Hf", 0.7072, 0.575, 0.3076], ["O", 0.5795, 0.0748, 0.6554], ["Hf", 0.6651, 0.2472, 0.0072], ["O", 0.7831, 0.0638, 0.7181], ["Hf", 0.4713, 0.3681, 0.8234], ["O", 0.0346, 0.4914, 0.3313], ["O", 0.382, 0.4456, 0.9782], ["Ta", 0.2602, 0.1779, 0.7271], ["O", 0.4139, 0.2608, 0.68], ["O", 0.1253, 0.2283, 0.6437], ["O", 0.6252, 0.478, 0.4328], ["O", 0.2108, 0.0639, 0.8396], ["O", 0.9384, 0.8434, 0.3055], ["O", 0.8123, 0.2614, 0.9062], ["Ta", 0.287, 0.7527, 0.4506], ["O", 0.8552, 0.8006, 0.6605], ["O", 0.3095, 0.6793, 0.0883], ["O", 0.8609, 0.419, 0.5642], ["Ta", 0.6013, 0.8784, 0.4195], ["Ta", 0.8527, 0.2548, 0.2733], ["Hf", 0.1591, 0.1424, 0.2464], ["O", 0.818, 0.4191, 0.2802], ["O", 0.3049, 0.6828, 0.5966], ["O", 0.8553, 0.9248, 0.0848], ["O", 0.0874, 0.0873, 0.0868], ["O", 0.7864, 0.9507, 0.4736]]}, "run_times": ["r²SCAN and HSE06 on the channel's crystal in our DFT code (8 atoms): 55 s on 16 vCPUs (Intel Xeon).", "melt, quench and vibrations of the glass with PET-MAD, 6 runs (99 atoms): 2,014 to 2,420 s each on 4 vCPUs (AMD EPYC).", "r²SCAN relaxation of the glass in our DFT code, 6 runs (99 atoms): 110 to 450 s each on 16 vCPUs (AMD EPYC, Intel Xeon).", "levels of the glass in our DFT code, once with HSE06 and twice with dielectric-dependent PBE0, 6 runs (99 atoms): 310 to 580 s each on 16 vCPUs (AMD EPYC, Intel Xeon).", "melt and quench of the insulator on the channel with PET-MAD, 10 runs (236 atoms): 723 to 1,510 s each on 16 vCPUs (AMD EPYC).", "r²SCAN relaxation of the stack in our DFT code, 10 runs (236 atoms): 329 to 1,243 s each on 16 vCPUs (Intel Xeon)."]}